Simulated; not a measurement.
{"conductor": "Cu (fcc)", "boundary": "Σ9 (221)[1-10] symmetric tilt boundary", "disorientation_deg": 38.9, "guest": "Ni", "series": ["The resistance that guests add to the Σ9 (221)[1-10] symmetric tilt boundary of Cu (fcc)", "The resistance that Ni adds to conductors' grain boundaries"], "method": "Landauer transmission at zero bias between two semi-infinite perfect crystals, from plane-wave PAW DFT in our DFT code, in r²SCAN, PBEsol and LAK (the meta-GGA of Lebeda, Aschebrock and Kümmel), all on one structure. The junction's potential comes from a slab of 80 atoms, with about 15 Å or more of each crystal, k-points that span 38 Å or more, a Gaussian smearing of 0.1 eV and no search for lower electronic states. Each crystal's potential comes from a bulk run of its own. The plane waves fade out smoothly around 480 eV in r²SCAN, 360 eV in PBEsol and 570 eV in LAK. The conductance per area, G, is averaged over the electrons' energies at 300 K, with the atoms at rest, and is summed over 1,361 inequivalent k-points in r²SCAN, which the program refined. With G₁ and G₂ the perfect crystals' ballistic conductances, the specific resistance is 1/G − (1/G₁ + 1/G₂)/2, a formula that takes the arriving electrons' directions to be randomised. 1 fΩ m² is 10⁻¹⁵ Ω m². Those sizes and methods are of the cell with 5.21 guests per nm². The clean boundary has the same cutoffs, in its own repeat.", "structure_found_by": "The clean boundary is flat, ordered and at 0 K. 1,177 trials on interatomic potentials, ranked by the learned potential PET-MAD, proposed its forms. r²SCAN relaxed the best in a periodic bicrystal, whose boundaries are about 12 Å apart, and this is the lowest that ended soundly, or the simplest that ties with it. It was then set between two perfect crystals at r²SCAN's lattice, which were held at the offset of that bicrystal's grains, and r²SCAN relaxed the 18 Å between them again, in a slab with about 7 Å or more of each. At 1.3 guests per nm², a learned potential proposed the guest's sites, r²SCAN relaxed 6 of them, and the lowest sound one was taken. Each denser cell starts from that site in a smaller repeat, with no new search, so it needn't be the lowest form at its coverage, and whether it would form wasn't calculated. Every cell was relaxed as a bicrystal with guests at one of its two boundaries, whose grains could part and slide, and then between perfect crystals as the clean one was. The guests are an ordered array, and not a random one. The dilute guest had no moment over 0.1 μB, so no cell has spin.", "tests": "On 15 ordered grain boundaries in 11 conductors, 25 Å of each crystal in the slab changed the resistance by at most 0.5%. Relaxing a region about 10 Å thicker around each of those boundaries changed its resistance by at most 2%. As a second code, SIESTA with TBtrans repeated 200 of our smaller ordered boundaries in PBEsol, on the same structures and by the same formula. Of those, 95 had a guest, and 183 were drawn at random. It gave no result on 2 more. Our DFT code's whole resistance differed from SIESTA's by a median 1.3%, and by at most 20%. In seven null tests, in which the guest was the host's own atom in a shaken supercell, the resistance came within 1.5% of the clean boundary's, and our margin for a real change is twice that. Without the refined run, what the guests add in the main method moved by a median 0.2% of the clean boundary's resistance, and by at most 3%, in 51 cells of 19 cases. A null test at copper's coherent twin was then 3.6% off, so without that run the margin is 7% at a boundary that reflects under a tenth.", "lab_check": "We found no usable measurement of what a known amount of an impurity adds to a boundary's resistance. On elemental metals' clean boundaries this method missed its lab check, as in earlier studies, since real polycrystals resisted up to several times as much.", "the_dilute_site": {"about": "In r²SCAN, PBEsol and RPBE, on r²SCAN's structures, scaled to each method's lattice, at a fixed length and at 0 K. A negative energy favours the boundary over the guest's lowest site in the bulk. In 20 tests, twice the area moved such an energy by about 0.04 eV on average (3 to 6% of the mean size), and by 0.2 eV at most. The lab check above isn't of these energies.", "sort": "in place of Cu", "distance_from_the_boundary's_plane_A": 2.86, "segregation_energy_eV": {"r²SCAN": 0.0, "PBEsol": 0.0, "RPBE": 0.0}}, "by_coverage": [{"guests_per_nm2": 1.3, "guests'_spacing_along_their_rows_and_between_those_A": [9.1, 8.4], "doubts": ["Some of these results are doubtful; see the notes after them."], "results": {"r²SCAN": {"specific_resistance_fOhm_m2": 0.267, "conductance_per_fOhm_m2": 0.8732, "perfect_crystal's_ballistic_conductance_per_fOhm_m2": 1.14, "percent_of_channels_reflected": 23.3, "program's_estimate_of_the_k_sum's_error_in_the_conductance_percent": 0.5}, "PBEsol": {"specific_resistance_fOhm_m2": 0.264, "conductance_per_fOhm_m2": 0.8761, "perfect_crystal's_ballistic_conductance_per_fOhm_m2": 1.14, "percent_of_channels_reflected": 23.1, "program's_estimate_of_the_k_sum's_error_in_the_conductance_percent": 0.5}, "LAK": {"specific_resistance_fOhm_m2": 0.273, "conductance_per_fOhm_m2": 0.8679, "perfect_crystal's_ballistic_conductance_per_fOhm_m2": 1.14, "percent_of_channels_reflected": 23.7, "program's_estimate_of_the_k_sum's_error_in_the_conductance_percent": 0.5}}, "clean_boundary's_specific_resistance_fOhm_m2": {"r²SCAN": 0.25, "PBEsol": 0.247, "LAK": 0.255}, "added_resistance_fOhm_m2": {"r²SCAN": 0.018, "PBEsol": 0.017, "LAK": 0.018}, "added_as_percent_of_the_clean": {"r²SCAN": 7, "PBEsol": 7, "LAK": 7}, "agreement": "All 3 methods with a value have it raise the resistance, by 7%.", "in_r²SCAN": {"guest's_neighbours_within_1.25_times_its_shortest_bonds_A": {"Cu": [2.44, 2.48, 2.49, 2.49, 2.51, 2.51, 2.52, 2.52, 2.53, 2.53, 2.53, 2.53]}, "widening_over_the_clean_boundary_A": 0.0, "grains'_slide_from_the_start_A": 0.0, "largest_change_in_a_distance_under_3.5_A_from_the_start_A": 0.0, "guest's_Bader_charge_e": -0.08}, "notes_on_the_results": {"doubts": ["In r²SCAN and PBEsol and LAK this cell or the clean one lacks the second, refined self-consistent run, so their difference is less sure."]}}, {"guests_per_nm2": 2.61, "guests'_spacing_along_their_rows_and_between_those_A": [5.1, 7.6], "doubts": ["Some of these results are doubtful; see the notes after them."], "results": {"r²SCAN": {"specific_resistance_fOhm_m2": 0.297, "conductance_per_fOhm_m2": 0.851, "perfect_crystal's_ballistic_conductance_per_fOhm_m2": 1.14, "percent_of_channels_reflected": 25.3, "program's_estimate_of_the_k_sum's_error_in_the_conductance_percent": 0.4}, "PBEsol": {"specific_resistance_fOhm_m2": 0.293, "conductance_per_fOhm_m2": 0.8541, "perfect_crystal's_ballistic_conductance_per_fOhm_m2": 1.14, "percent_of_channels_reflected": 25.1, "program's_estimate_of_the_k_sum's_error_in_the_conductance_percent": 0.4}, "LAK": {"specific_resistance_fOhm_m2": 0.303, "conductance_per_fOhm_m2": 0.8458, "perfect_crystal's_ballistic_conductance_per_fOhm_m2": 1.14, "percent_of_channels_reflected": 25.6, "program's_estimate_of_the_k_sum's_error_in_the_conductance_percent": 0.4}}, "clean_boundary's_specific_resistance_fOhm_m2": {"r²SCAN": 0.25, "PBEsol": 0.247, "LAK": 0.255}, "added_resistance_fOhm_m2": {"r²SCAN": 0.048, "PBEsol": 0.047, "LAK": 0.049}, "added_as_percent_of_the_clean": {"r²SCAN": 19, "PBEsol": 19, "LAK": 19}, "agreement": "All 3 methods with a value have it raise the resistance, by 19%.", "in_r²SCAN": {"guest's_neighbours_within_1.25_times_its_shortest_bonds_A": {"Cu": [2.44, 2.48, 2.49, 2.49, 2.51, 2.51, 2.53, 2.53, 2.53, 2.53, 2.53, 2.53]}, "widening_over_the_clean_boundary_A": -0.01, "grains'_slide_from_the_start_A": 0.02, "largest_change_in_a_distance_under_3.5_A_from_the_start_A": 0.06, "guest's_Bader_charge_e": -0.08}, "notes_on_the_results": {"doubts": ["In r²SCAN and PBEsol and LAK this cell or the clean one lacks the second, refined self-consistent run, so their difference is less sure."]}}, {"guests_per_nm2": 5.21, "guests'_spacing_along_their_rows_and_between_those_A": [2.5, 7.6], "doubts": ["Some of these results are doubtful; see the notes after them."], "results": {"r²SCAN": {"specific_resistance_fOhm_m2": 0.315, "conductance_per_fOhm_m2": 0.839, "perfect_crystal's_ballistic_conductance_per_fOhm_m2": 1.14, "percent_of_channels_reflected": 26.4, "program's_estimate_of_the_k_sum's_error_in_the_conductance_percent": 0.3}, "PBEsol": {"specific_resistance_fOhm_m2": 0.312, "conductance_per_fOhm_m2": 0.8409, "perfect_crystal's_ballistic_conductance_per_fOhm_m2": 1.14, "percent_of_channels_reflected": 26.2, "program's_estimate_of_the_k_sum's_error_in_the_conductance_percent": 0.3}, "LAK": {"specific_resistance_fOhm_m2": 0.32, "conductance_per_fOhm_m2": 0.8344, "perfect_crystal's_ballistic_conductance_per_fOhm_m2": 1.14, "percent_of_channels_reflected": 26.7, "program's_estimate_of_the_k_sum's_error_in_the_conductance_percent": 0.4}}, "clean_boundary's_specific_resistance_fOhm_m2": {"r²SCAN": 0.25, "PBEsol": 0.247, "LAK": 0.255}, "added_resistance_fOhm_m2": {"r²SCAN": 0.065, "PBEsol": 0.065, "LAK": 0.065}, "added_as_percent_of_the_clean": {"r²SCAN": 26, "PBEsol": 27, "LAK": 26}, "agreement": "All 3 methods with a value have it raise the resistance, by 26% to 27%.", "in_r²SCAN": {"guest's_neighbours_within_1.25_times_its_shortest_bonds_A": {"Cu": [2.45, 2.48, 2.48, 2.48, 2.49, 2.49, 2.52, 2.52, 2.52, 2.52], "Ni": [2.53, 2.53]}, "widening_over_the_clean_boundary_A": -0.04, "grains'_slide_from_the_start_A": 0.05, "largest_change_in_a_distance_under_3.5_A_from_the_start_A": 0.1, "guest's_Bader_charge_e": -0.07}, "notes_on_the_results": {"doubts": ["In r²SCAN and PBEsol and LAK this cell or the clean one lacks the second, refined self-consistent run, so their difference is less sure."]}}], "the_boundary": {"about": "In r²SCAN, for the clean boundary in the periodic bicrystal. A bond joins atoms within 3.05 Å. An atom is disturbed if its neighbours lie, as a root mean square, over a tenth of the shortest bond from their places in either grain.", "lattice_constants_A": [3.576, 3.576, 3.576], "energy_J_m2": 0.876, "excess_volume_A3_per_A2": 0.25, "repeat's_area_A2": 19.2, "the_boundary's_plane_is": "a glide plane", "disturbed_atoms_per_nm2": 41.7, "net_bonds_missing_per_nm2": 31.3, "shortest_distances_A": {"bicrystal": {"Cu–Cu": 2.36}, "bulk": {"Cu–Cu": 2.53}}}, "structure_at_5.21_guests_per_nm2": {"guest's_place_among_the_atoms_between_counted_from_0": 10, "repeat_in_the_plane_A": [[2.5284, 0.0, 0.0], [0.0, 7.5851, 0.0]], "lower_crystal": {"fills_the_heights_below_A": 3.104, "vectors_A": [[-2.5284, 0.0, 0.0], [0.0, -7.5851, 0.0], [1.2642, 2.107, 0.5959]], "atoms_A": [["Cu", 1.27, 4.63, 5.786]]}, "atoms_between_A": [["Cu", 1.269, 3.79, 3.401], ["Cu", 0.004, 5.898, 3.997], ["Cu", 1.268, 0.418, 4.594], ["Cu", 0.004, 2.528, 5.184], ["Cu", 1.267, 4.639, 5.786], ["Cu", 0.003, 6.741, 6.385], ["Cu", 1.267, 1.263, 6.968], ["Cu", 0.002, 3.371, 7.558], ["Cu", 1.266, 5.489, 8.179], ["Cu", 0.002, 0.013, 8.762], ["Ni", 1.266, 2.132, 9.292], ["Cu", 0.001, 4.215, 9.929], ["Cu", 1.265, 6.282, 10.598], ["Cu", 0.001, 0.894, 11.047], ["Cu", 1.265, 2.922, 11.606], ["Cu", 2.528, 6.782, 12.687], ["Cu", 1.264, 4.72, 13.164], ["Cu", 0.0, 2.567, 13.713], ["Cu", 1.264, 0.507, 14.362], ["Cu", 2.527, 5.968, 14.99], ["Cu", 1.263, 3.842, 15.528], ["Cu", 2.527, 1.749, 16.132], ["Cu", 1.262, 7.232, 16.758], ["Cu", 2.526, 5.109, 17.333], ["Cu", 1.262, 3.006, 17.922], ["Cu", 2.526, 0.908, 18.53], ["Cu", 1.261, 6.378, 19.124], ["Cu", 2.525, 4.27, 19.715], ["Cu", 1.261, 2.167, 20.315], ["Cu", 2.525, 0.059, 20.908]], "upper_crystal": {"fills_the_heights_above_A": 21.206, "vectors_A": [[2.5284, 0.0, 0.0], [0.0, 7.5851, 0.0], [-1.2642, -2.107, 0.5959]], "atoms_A": [["Cu", -0.004, 0.9, 18.524]]}}, "notes_on_the_results": {"doubts": ["In r²SCAN the guest hardly binds to this boundary, if at all, so it wouldn't gather there. Its site lies 2.9 Å from the plane, inside a grain."]}, "run_times": ["r²SCAN relaxation between two leads, in our DFT code (54 atoms): 12 s on one H200.", "r²SCAN relaxation of a bicrystal and its third vector, in our DFT code, 4 runs (80 to 160 atoms): 23 to 192 s each on 32 vCPUs (Intel Xeon).", "r²SCAN relaxation between two leads, in our DFT code, 3 runs (54 to 216 atoms): 122 to 455 s each on 32 vCPUs (AMD EPYC, Intel Xeon).", "r²SCAN transmission in our DFT code, 2 runs (80 to 320 atoms): 40 to 611 s each on one H100.", "PBEsol transmission in our DFT code (320 atoms): 356 s on one H100.", "LAK transmission in our DFT code (320 atoms): 534 s on one H100.", "PBEsol transmission in our DFT code, 3 runs (80 to 160 atoms): 201 to 3,673 s each on 32 vCPUs (AMD EPYC, Intel Xeon).", "LAK transmission in our DFT code, 3 runs (80 to 160 atoms): 753 to 2,572 s each on 32 vCPUs (AMD EPYC, Intel Xeon).", "r²SCAN transmission in our DFT code, 2 runs (80 to 160 atoms): 1,500 to 2,147 s each on 32 vCPUs (AMD EPYC, Intel Xeon).", "r²SCAN relaxation of a bicrystal and its third vector, in our DFT code, 2 runs (40 atoms): 25 to 170 s each on 16 vCPUs (AMD EPYC, Intel Xeon)."]}